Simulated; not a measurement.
{"property": "hyperfine couplings of a paramagnetic defect, as ESR and ENDOR would see them", "host": "Hf₀.₅Zr₀.₅O₂ in hafnia's polar orthorhombic form, with Hf and Zr in alternate (001) planes", "formula": "HfZrO4", "defect": "Mg on a site of Hf next to Ta on a site of Hf", "symbol": "Mg_Hf–Ta_Hf", "charge": 0, "spin_S": "1/2", "method": "Every coupling is calculated by DFT, and not measured, in the plane-wave PAW program VASP 6.6.1 (a patched build), with the tensors as in Szász, Hornos, Marsman and Gali (Phys. Rev. B 88, 075202). Each is under its method's name: the screened hybrid HSE06; DD-PBE0, an unscreened hybrid with a share of 1/ε∞ = 0.205 of exact exchange (with ε∞ from r²SCAN in our DFT code); the meta-GGA r²SCAN; or the GGA PBEsol. With less exact exchange a trapped carrier tends to spread further. The cell has 144 sites, on r²SCAN's lattice from our DFT code, with the Γ point alone, a cutoff of 405 eV and the PAW files Hf_sv, Mg_pv, O, Ta_sv_GW and Zr_sv_GW. The starting structure and the spin came from an earlier search over sites, shapes and spins, in r²SCAN and HSE06 in our DFT code. HSE06 relaxed it at that spin, aiming at forces under 0.05 eV/Å. Each method was then made self-consistent at that one structure and spin, from HSE06's orbitals. The contact term includes VASP's perturbative term for the core's polarisation at O, which VASP finds with a GGA's potential in every method. It leaves out the frozen core's polarisation at Hf, Mg, Ta and Zr. No quadrupole coupling is given for Ta and Hf, as the field gradient there depends too much on the PAW file or on spin–orbit coupling. The calculation is scalar-relativistic, with no spin–orbit coupling, and so has no g shift and no orbital term. It has no vibrations either. Nuclear spins, moments and abundances are from EasySpin's table, after Stone (IAEA INDC(NDS)-0658 and 0650).", "lab_check": "For nuclei other than transition-metal guests' own, the method passed its check against 73 measured couplings of 45 centres: HSE06's median error in a coupling's size was 7%, with 65 within 30%. DD-PBE0's was 7%, r²SCAN's 10% and PBEsol's 19%. HSE06's median error in 16 measured quadrupole couplings' sizes was 8%, and 58 of 71 centres had the point group of their source's model. Signs weren't checked, and many of the measured values were read from abstracts or from others' tables. Another 8 measured centres have no finished calculation.", "known_error": "In tests in HSE06 on a few centres, the largest coupling of the atom with the most spin changed by up to 7% in a cell twice as large (5 centres, in SiC, AlN, Si₃N₄ and HfO₂), by up to 3% with a higher cutoff and finer grids (9 centres), and by under 1% when relaxed further (10). In the first two of those tests, weaker couplings changed by up to 11% and 6%. All of those were at the Γ point. For five more centres in smaller cells of InGaZnO₄, In₂O₃ and ZnO, three of them at a mean-value point, the higher cutoff and finer grids changed none by over 4%. In narrower gaps the spin reaches further, and the errors are larger: for Se⁺ in Si, in PBEsol, 512 sites on a mesh changed the nearest Si's coupling by about 20%, and a weaker one by over a factor of two. Each PAW file was tested on a few small radicals or free ions, against all-electron X2C in PySCF in the same functional, with the coupling's operator by our own code. Each isotope below has VASP's error in a for the worst test with s-like spin, and for the worst with pure p or d spin, whose a comes from polarisation alone, where there was such a test. Those errors are percentages of the all-electron HSE06 value, and a positive one lies on the side away from zero. With p or d spin, much of r²SCAN's and PBEsol's difference from HSE06 in a is this error in the core's treatment, so b and the atoms' spins compare the functionals more fairly. The field gradients weren't tested in that way. Quadrupole couplings of B, Zn, Ga, Ge and In may be somewhat off. Searching 61 defects again, with three times the random moves, found a lower state at 7 of their 183 stable charges (4%).", "definitions": "Couplings are for H = S·A·I, with the state's whole spin S, and include the sign of the isotope's magnetic moment. The isotropic part a is the contact term. The axial part b is half of the dipolar principal value of largest size, so an axial tensor has a + 2b along its axis and a − b across it. At g = 2, 28.0 MHz splits a line by 1 mT. Vzz is the electric field gradient's principal value of largest size, and η is |Vxx − Vyy|/|Vzz|. In the methods other than HSE06, b and Vzz are from the principal values whose axes lie nearest to HSE06's. An atom's spin is the net spin, in electrons, of all the space that is nearer to it than to any other atom, so a vacancy's is shared among its neighbours. The parts by angular momentum are those within its PAW sphere, which misses much of a diffuse orbital and can take in some of a neighbour's. Places are in Å from the defect's middle. They and the axes are in the Cartesian frame of the primitive cell below. A small v is a vacancy.", "notes": ["No a is given in r²SCAN for Ta. In the other methods it may be well off too, through the PAW file. ", "A small a of Zr is rough, and wasn't used in finding the point group. The couplings were calculated with VASP's fine grid doubled. "], "structure_in_HSE06": {"in_words": "One Mg lies on a 7-fold site of Hf, with 7 O at 2.08 to 2.50 Å. One Ta lies on a 7-fold site of Hf, with 7 O at 1.87 to 2.26 Å. Those two atoms are 3.75 Å apart.", "atoms_as_element_x_y_z_spin": ["Mg -1.28 1.37 0.08 0.00", "Ta 1.28 -1.37 -0.08 0.00", "O 0.44 0.14 -0.79 0.02", "O 1.78 -0.42 1.63 0.00", "O 2.22 -2.68 -1.31 0.00", "O -0.02 -2.37 1.13 0.00", "O 3.00 -0.43 -0.74 0.00", "O -2.77 2.31 1.20 0.00", "O -2.25 -0.27 -0.80 0.87", "O -0.82 0.29 1.84 0.01", "O -0.08 2.69 1.24 0.00", "O -0.25 2.64 -1.34 0.00", "O 2.54 -2.75 1.16 0.00", "O -0.35 -2.35 -1.32 0.02", "O -3.02 2.37 -1.41 0.02"]}, "spin_on_all_atoms_by_element": {"HSE06": {"Hf": -0.01, "Mg": 0.0, "O": 1.03, "Ta": 0.0, "Zr": -0.02}, "DD-PBE0": {"Hf": -0.01, "Mg": 0.0, "O": 1.03, "Ta": 0.0, "Zr": -0.02}, "r²SCAN": {"Hf": -0.01, "Mg": -0.01, "O": 1.03, "Ta": 0.0, "Zr": -0.02}, "PBEsol": {"Hf": -0.01, "Mg": 0.0, "O": 1.03, "Ta": 0.0, "Zr": -0.02}}, "isotopes": {"¹⁸¹Ta": {"I": "7/2", "γ/2π_MHz/T": 5.163, "Q_barn": 3.17, "natural_abundance_percent": 99.988, "tests_on_radicals": {"with pure d spin": {"all_electron_a_in_HSE06_MHz": -978, "VASP's_error_percent": {"HSE06": 28, "r²SCAN": 41, "PBEsol": 19}}}}, "²⁵Mg": {"I": "5/2", "γ/2π_MHz/T": -2.608, "Q_barn": 0.199, "natural_abundance_percent": 10.0, "tests_on_radicals": {"with s-like spin": {"all_electron_a_in_HSE06_MHz": -177, "VASP's_error_percent": {"HSE06": 0, "r²SCAN": -6, "PBEsol": 0}}, "VASP's_error_in_b_in_HSE06_percent": 1}}, "¹⁷O": {"I": "5/2", "γ/2π_MHz/T": -5.774, "Q_barn": -0.0256, "natural_abundance_percent": 0.038, "tests_on_radicals": {"with s-like spin": {"all_electron_a_in_HSE06_MHz": -275, "VASP's_error_percent": {"HSE06": 3, "r²SCAN": 15, "PBEsol": 6}}, "with pure p spin": {"all_electron_a_in_HSE06_MHz": -58.8, "VASP's_error_percent": {"HSE06": 5, "r²SCAN": 69, "PBEsol": 19}}, "VASP's_error_in_b_in_HSE06_percent": 2}}, "¹⁷⁷Hf": {"I": "7/2", "γ/2π_MHz/T": 1.728, "Q_barn": 3.37, "natural_abundance_percent": 18.6, "tests_on_radicals": {"with pure d spin": "none", "with s-like spin": {"all_electron_a_in_HSE06_MHz": 511, "VASP's_error_percent": {"HSE06": 10, "r²SCAN": 10, "PBEsol": 12}}, "VASP's_error_in_b_in_HSE06_percent": -7}}, "⁹¹Zr": {"I": "5/2", "γ/2π_MHz/T": -3.975, "Q_barn": -0.176, "natural_abundance_percent": 11.22, "tests_on_radicals": {"with pure d spin": {"all_electron_a_in_HSE06_MHz": 241, "VASP's_error_percent": {"HSE06": 16, "r²SCAN": 58}}, "with s-like spin": {"all_electron_a_in_HSE06_MHz": -255, "VASP's_error_percent": {"HSE06": -12, "r²SCAN": -9, "PBEsol": -10}}, "VASP's_error_in_b_in_HSE06_percent": 0}}}, "about_the_shells": "No symmetry was imposed on the runs. The approximate point group has those of the crystal's operations that keep the nearby atoms within 0.07 Å (0.2 Å in a flexible network, if its bonds match), and the main spins and their couplings within 15%, in HSE06 or on a mesh if one was run. Spins and tensors are averaged over it, since the supercell and its k-point often have less symmetry than the defect. Where they split like nuclei by more than that, the group found is too low. A shell is the nuclei of one element that lie about as far from the defect's middle and whose principal values match within about 5% of the largest, by symmetry or by chance. Its values are their mean, and its place, neighbours and axis are those of one of them. Only the defect's own atoms, those with the most spin and the most strongly coupled are given, and none that lies nearly as close to the defect's image in the next cell. The values are for one frozen structure, whose spin can be gathered on fewer atoms than ESR finds. A real centre that hops or tunnels between like distortions shows their average, and one on another of the host's sites may differ.", "approximate_point_group": "C1", "shells": [{"nucleus": "¹⁸¹Ta", "count": 1, "role": "the defect's own", "place_Å": "1.28 -1.37 -0.08", "from_the_nearest_atom_with_the_most_spin_Å": 3.76, "neighbours": "7 O at 1.87 to 2.26 Å", "spin_on_each_atom": {"HSE06": 0.0, "DD-PBE0": 0.0, "r²SCAN": 0.0, "PBEsol": 0.0}, "spin_in_its_sphere_in_HSE06": {"s": -0.001}, "isotropic_a_MHz": {"HSE06": -2.76, "DD-PBE0": -3.12, "PBEsol": -6.11}, "axial_b_MHz": {"HSE06": -0.26, "DD-PBE0": -0.28, "r²SCAN": -0.29, "PBEsol": -0.3}, "principal_values_in_HSE06_MHz": [-3.28, -2.66, -2.34], "axis_of_b_in_HSE06": "-0.05 0.28 0.96"}, {"nucleus": "²⁵Mg", "count": 1, "role": "the defect's own", "place_Å": "-1.28 1.37 0.08", "from_the_nearest_atom_with_the_most_spin_Å": 2.1, "neighbours": "6 O at 2.08 to 2.29 Å", "spin_on_each_atom": {"HSE06": -0.004, "DD-PBE0": -0.004, "r²SCAN": -0.005, "PBEsol": -0.004}, "spin_in_its_sphere_in_HSE06": {"s": -0.001, "p": -0.001}, "isotropic_a_MHz": {"HSE06": 2.76, "DD-PBE0": 2.7, "r²SCAN": 2.68, "PBEsol": 2.58}, "axial_b_MHz": {"HSE06": -0.25, "DD-PBE0": -0.25, "r²SCAN": -0.2, "PBEsol": -0.19}, "principal_values_in_HSE06_MHz": [3.03, 2.99, 2.25], "axis_of_b_in_HSE06": "0.45 0.81 0.39", "quadrupole_coupling_eQVzz/h_MHz": {"HSE06": 4.31, "DD-PBE0": 4.34, "r²SCAN": 4.58, "PBEsol": 4.64}, "η_in_HSE06": 0.45}, {"nucleus": "¹⁷O", "count": 1, "role": "the one with the most spin in HSE06", "place_Å": "-2.25 -0.27 -0.80", "neighbours": "1 Mg at 2.10 Å, 1 Hf at 2.27 Å and 1 Zr at 2.28 Å", "spin_on_each_atom": {"HSE06": 0.871, "DD-PBE0": 0.852, "r²SCAN": 0.802, "PBEsol": 0.648}, "spin_in_its_sphere_in_HSE06": {"s": 0.012, "p": 0.693}, "isotropic_a_MHz": {"HSE06": -47.9, "DD-PBE0": -44.4, "r²SCAN": -96.5, "PBEsol": -26.7}, "core's_part_of_a_in_HSE06_MHz": 109, "axial_b_MHz": {"HSE06": -128, "DD-PBE0": -126, "r²SCAN": -120, "PBEsol": -94.8}, "principal_values_in_HSE06_MHz": [-304, 81.1, 79.7], "axis_of_b_in_HSE06": "0.72 -0.58 0.39", "quadrupole_coupling_eQVzz/h_MHz": {"HSE06": -14.8, "DD-PBE0": -14.5, "r²SCAN": -13.5, "PBEsol": -10.2}, "η_in_HSE06": 0.04}, {"nucleus": "¹⁷O", "count": 1, "place_Å": "-4.81 0.26 -0.79", "from_the_nearest_atom_with_the_most_spin_Å": 2.62, "neighbours": "2 Hf at 2.02 to 2.21 Å and 1 Zr at 2.17 Å", "spin_on_each_atom": {"HSE06": 0.061, "DD-PBE0": 0.068, "r²SCAN": 0.082, "PBEsol": 0.11}, "spin_in_its_sphere_in_HSE06": {"s": 0.002, "p": 0.056}, "isotropic_a_MHz": {"HSE06": -11.9, "DD-PBE0": -11.4, "r²SCAN": -15.8, "PBEsol": -8.04}, "core's_part_of_a_in_HSE06_MHz": 9.07, "axial_b_MHz": {"HSE06": -10.9, "DD-PBE0": -11.9, "r²SCAN": -14.1, "PBEsol": -17.5}, "principal_values_in_HSE06_MHz": [-33.7, -1.13, -0.95], "axis_of_b_in_HSE06": "1.00 0.04 -0.01", "quadrupole_coupling_eQVzz/h_MHz": {"HSE06": 1.9, "DD-PBE0": 1.87, "r²SCAN": 1.79, "PBEsol": 1.73}, "η_in_HSE06": 0.59}, {"nucleus": "¹⁷⁷Hf", "count": 1, "place_Å": "-4.04 -1.44 -0.02", "from_the_nearest_atom_with_the_most_spin_Å": 2.27, "neighbours": "7 O at 2.02 to 2.27 Å", "spin_on_each_atom": {"HSE06": -0.011, "DD-PBE0": -0.011, "r²SCAN": -0.012, "PBEsol": -0.01}, "spin_in_its_sphere_in_HSE06": {"p": -0.001, "d": -0.011}, "isotropic_a_MHz": {"HSE06": -15.2, "DD-PBE0": -14.9, "r²SCAN": -15.7, "PBEsol": -13.7}, "axial_b_MHz": {"HSE06": -0.81, "DD-PBE0": -0.78, "r²SCAN": -0.8, "PBEsol": -0.55}, "principal_values_in_HSE06_MHz": [-16.9, -14.9, -14.0], "axis_of_b_in_HSE06": "0.75 0.58 -0.31"}, {"nucleus": "¹⁷O", "count": 1, "place_Å": "-3.43 -0.40 -3.33", "from_the_nearest_atom_with_the_most_spin_Å": 2.8, "neighbours": "2 Zr at 2.05 to 2.13 Å and 1 Hf at 2.15 Å", "spin_on_each_atom": {"HSE06": 0.02, "DD-PBE0": 0.022, "r²SCAN": 0.025, "PBEsol": 0.029}, "spin_in_its_sphere_in_HSE06": {"s": 0.001, "p": 0.019}, "isotropic_a_MHz": {"HSE06": -5.14, "DD-PBE0": -4.91, "r²SCAN": -5.96, "PBEsol": -3.81}, "core's_part_of_a_in_HSE06_MHz": 3.08, "axial_b_MHz": {"HSE06": -3.98, "DD-PBE0": -4.18, "r²SCAN": -4.57, "PBEsol": -4.93}, "principal_values_in_HSE06_MHz": [-13.1, -1.21, -1.11], "axis_of_b_in_HSE06": "0.36 0.00 0.93", "quadrupole_coupling_eQVzz/h_MHz": {"HSE06": 2.17, "DD-PBE0": 2.13, "r²SCAN": 2.03, "PBEsol": 1.89}, "η_in_HSE06": 0.76}, {"nucleus": "¹⁷O", "count": 1, "place_Å": "-3.02 2.37 -1.41", "from_the_nearest_atom_with_the_most_spin_Å": 2.82, "neighbours": "1 Hf at 2.06 Å and 2 Zr at 2.06 to 2.17 Å", "spin_on_each_atom": {"HSE06": 0.019, "DD-PBE0": 0.021, "r²SCAN": 0.024, "PBEsol": 0.029}, "spin_in_its_sphere_in_HSE06": {"s": 0.001, "p": 0.018}, "isotropic_a_MHz": {"HSE06": -5.1, "DD-PBE0": -4.76, "r²SCAN": -5.77, "PBEsol": -2.42}, "core's_part_of_a_in_HSE06_MHz": 2.86, "axial_b_MHz": {"HSE06": -3.74, "DD-PBE0": -3.96, "r²SCAN": -4.48, "PBEsol": -4.76}, "principal_values_in_HSE06_MHz": [-12.6, -1.42, -1.3], "axis_of_b_in_HSE06": "-0.41 0.90 -0.15", "quadrupole_coupling_eQVzz/h_MHz": {"HSE06": -1.15, "DD-PBE0": -1.18, "r²SCAN": -1.3, "PBEsol": -1.24}, "η_in_HSE06": 0.62}, {"nucleus": "⁹¹Zr", "count": 1, "place_Å": "-1.67 -1.41 -2.69", "from_the_nearest_atom_with_the_most_spin_Å": 2.28, "neighbours": "7 O at 2.02 to 2.28 Å", "spin_on_each_atom": {"HSE06": -0.01, "DD-PBE0": -0.01, "r²SCAN": -0.011, "PBEsol": -0.009}, "spin_in_its_sphere_in_HSE06": {"s": -0.002, "d": -0.008}, "isotropic_a_MHz": {"HSE06": 9.78, "DD-PBE0": 9.2, "r²SCAN": 9.12, "PBEsol": 8.9}, "axial_b_MHz": {"HSE06": -0.23, "DD-PBE0": -0.2, "r²SCAN": -0.2, "PBEsol": 0.0}, "principal_values_in_HSE06_MHz": [10.1, 9.91, 9.33], "axis_of_b_in_HSE06": "0.42 0.75 -0.51", "quadrupole_coupling_eQVzz/h_MHz": {"HSE06": -35.8, "DD-PBE0": -35.3, "r²SCAN": -33.3, "PBEsol": -30.4}, "η_in_HSE06": 0.25}], "agreement_between_methods": {"about": "Each is against HSE06. The overlap is 1 − Σ|s − s′|/Σ(|s| + |s′|) over all atoms, and is 1 where their spins are the same. The counts and the mean are over the shells above that have a principal value of 5 MHz or more in HSE06, and the mean is of the changes' sizes, in the principal value whose axis lies nearest to that of HSE06's largest. DD-PBE0 has nearly HSE06's share of exact exchange in this host, so their agreement is little test.", "DD-PBE0": {"overlap_of_the_atoms'_spins": 0.98, "shells_with_the_same_sign_of_a": "6 of 6", "same_strongest_shell": true, "mean_change_in_the_largest_principal_value_percent": 3}, "r²SCAN": {"overlap_of_the_atoms'_spins": 0.93, "shells_with_the_same_sign_of_a": "6 of 6", "same_strongest_shell": true, "mean_change_in_the_largest_principal_value_percent": 14}, "PBEsol": {"overlap_of_the_atoms'_spins": 0.79, "shells_with_the_same_sign_of_a": "6 of 6", "same_strongest_shell": true, "mean_change_in_the_largest_principal_value_percent": 16}}, "host_crystal": {"space_group": "Pc", "primitive_cell_Å": ["0.0000 5.0511 0.0000", "-0.0077 0.0000 5.0781", "5.2654 0.0000 -0.0080"], "supercell_matrix": [[-2, 1, -1], [1, -2, -1], [-1, -2, 1]], "nearest_image_Å": 12.5}, "run_times": ["a rough start in PBEsol or PBEsol+U, an HSE06 relaxation, and the couplings in HSE06 and then in the three other methods, in VASP (144 atoms): 9,655 s on 16 vCPUs (AMD EPYC)."]}